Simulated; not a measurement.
{"subject": "Diffusion of one P adatom on bare ZrN(100)", "series": ["Adatoms on bare ZrN(100), in which the adatom changes", "P adatoms on bare faces of compounds and semiconductors, in which the substrate changes"], "substrate": "The cell has Zr₃₆N₃₆ and one adatom, in 9.71 × 9.71 Å at 90°, and is 22.4 Å high. The slab was cut from the bulk crystal, with 4 atomic layers. The lowest 2 are held at the bulk's places. Its lattice constants are r²SCAN+rVV10's. The clean slab was relaxed in each semilocal method, also from one random shake, which found nothing lower by over 0.02 eV.", "method": {"r²SCAN+rVV10": "Plane-wave PAW in the DFT code, with a cutoff of 510 eV (the middle of a smooth one), 3 × 3 k-points centred on Γ, Gaussian smearing of 0.15 eV extrapolated to zero, and a dipole correction. Spin is collinear, with a free moment. Each site and saddle is converged to 0.03 eV/Å on DFT's own forces, and each saddle's DFT curvature along its path is negative or nearly zero, unless a doubt says otherwise. Forces had an SCF tolerance of 1e-6 eV an atom, which is looser than the default. Each energy had the default, and the program's search for lower electronic states.", "rev-vdW-DF2": "Converged in the same way in the same cell, with a cutoff of 510 eV. Its points began at r²SCAN+rVV10's, and it had no search of its own for other sites or paths.", "RPBE": "Converged in the same way in the same cell, with a cutoff of 510 eV. Its points began at r²SCAN+rVV10's, and it had no search of its own for other sites or paths.", "search": "The learned potential PET-MAD-S v1.6.0, corrected to this case's 18 r²SCAN+rVV10 points, proposed the structures. From 6 unlike places it found 2 sites and traced 1 path between sites. Exchange with the surface's atoms isn't covered. Every energy here is DFT's, but which sites a saddle joins, and the stability of each point in other directions, rest on that corrected potential.", "left_out": "The energies have no zero-point or thermal part, and no spin–orbit coupling. The cell is neutral, and the surface has no defects but those named."}, "known_errors": ["Against 87 measured barriers on flat faces, mostly of metals, r²SCAN+rVV10's median error is 26% (0.08 eV), more often too high than too low, which misses our mark of 20%. Between cases that share an adatom or a substrate and differ by over 0.1 eV, it has the right order in 169 of 186 pairs, with a mean error of 47% of the mean difference. The measurements have errors too, and those of different laboratories sometimes differ severalfold. Only 9 of them aren't on metals (Ge(001), Si(001), TiO2(110), graphene), and there the median error is 31% (0.09 eV), or 26% in PBEsol.", "Against 26 measured adsorption energies of metal atoms, nearly all on metals, r²SCAN+rVV10's median error is 26% (0.53 eV; always guessing the measured median gives 15%), and it binds too strongly in 21. That misses our mark of 10%.", "A harder search from other starts, begun on another potential, was made for 19 random cases of this sort (4 slower ones, on the less symmetric faces above all, had not ended, and may do worse). It changed 1 of 18 barriers by over 0.03 eV (+0.12 eV), and 3 more had a value in only one of the searches. Rearranged structures are only met by chance, and it met one over 0.1 eV below the usual search's lowest in 4 of those cases. In one its lowest site was 0.1 eV (3%) lower.", "Thicker or wider slabs of this sort weren't tried with an adatom."], "meanings": "An adsorption energy is from the clean slab and the free atom, and is negative where the atom binds. A barrier for hopping is the highest saddle on the lowest route that was found from the adatom's lowest site to a copy of it, less that site's energy. A structure counts as rearranged, and not as a site, if an atom of the slab has left its place, or if the adatom lies over 2 Å below where it would touch the slab from above (by covalent radii).", "doubts": ["Some of these results are doubtful; see the notes after them."], "energies_eV": {"barrier for hopping, in the easiest direction": {"r²SCAN+rVV10": 1.328, "rev-vdW-DF2": 1.378, "RPBE": 1.19}, "adsorption energy": {"r²SCAN+rVV10": -4.617, "rev-vdW-DF2": -4.474, "RPBE": -3.855}}, "agreement_between_methods": ["The barrier for hopping spans 0.188 eV among these 3 methods, or 14% of their mean size.", "The adsorption energy spans 0.762 eV among these 3 methods, or 18% of their mean size.", "They agree on the sign of each energy that more than one of them gives."], "rates_per_second": {"about": "At 25, 100, 250 and 400 °C, for crossing one copy of that saddle from the site that its barrier counts from, by transition-state theory with no tunnelling or recrossing. Every method takes r²SCAN+rVV10's prefactors, which treat the adatom alone, on a held slab, as a quantum harmonic oscillator. The prefactors haven't been checked against measurements, and an error of 0.1 eV in a barrier changes a rate 49-fold at 25 °C and 5.6-fold at 400 °C.", "hopping, in the easiest direction": {"prefactor": "9.5e12, 9.1e12, 8.7e12, 8.6e12 (from vibrations of 5.4, 5.4 and 12.0 THz at the site, and 5.4 and 7.6 THz across the saddle)", "r²SCAN+rVV10": "3.4e-10, 1.0e-5, 1.4e0, 9.8e2", "rev-vdW-DF2": "4.8e-11, 2.2e-6, 4.6e-1, 4.1e2", "RPBE": "7.3e-8, 7.7e-4, 3.0e1, 1.1e4", "fastest_over_slowest": "1.5e3, 3.5e2, 65, 26"}}, "routes_in_r²SCAN+rVV10": {"barrier for hopping, in the easiest direction": "Routes of this height span the whole plane. On the corrected potential one of them has 1 move, of 3.2 Å, and advances by (-3.2, 0.0) Å."}, "sites_and_saddles_in_r²SCAN+rVV10": {"lowest site": {"nearest_neighbours_A": "1 N at 1.78, 3 Zr at 2.83, 1 Zr at 2.84", "height_over_the_clean_slab's_outermost_atom_A": 1.54, "most_displaced_atom_of_the_slab": "N, by 0.24 Å", "adatom's_Bader_charge_e": -0.38, "adatom's_Hirshfeld_moment_muB": 0.0, "change_in_the_work_function_eV": 0.56, "atoms_around_the_adatom_A": "P 0.00 0.00 0.00; N 0.00 0.00 -1.78; Zr -1.66 1.66 -1.60; Zr 1.66 1.66 -1.60; Zr -1.66 -1.66 -1.60; Zr 1.66 -1.66 -1.60; N 0.00 3.25 -1.57; N -3.25 0.00 -1.57; N 0.00 -3.25 -1.57; N 3.25 0.00 -1.57; Zr 0.00 0.00 -3.91"}, "saddle of the hop": {"energy_over_the_lowest_site_eV": 1.328, "nearest_neighbours_A": "2 Zr at 2.61", "height_over_the_clean_slab's_outermost_atom_A": 2.15, "most_displaced_atom_of_the_slab": "Zr, by 0.22 Å", "adatom's_Bader_charge_e": -1.03, "adatom's_Hirshfeld_moment_muB": 0.62, "cell's_moment_muB": 0.59, "change_in_the_work_function_eV": 1.33, "adatom's_rough_share_of_the_motion_along_the_path": 0.99, "atoms_around_the_adatom_A": "P 0.00 0.00 0.00; Zr 0.01 1.59 -2.07; Zr 0.01 -1.59 -2.07; N -1.74 0.00 -2.31; N 1.76 0.00 -2.31; N -1.59 3.23 -2.16; N -1.59 -3.23 -2.16; N 1.62 3.23 -2.16; N 1.62 -3.23 -2.16"}, "other site 1": {"energy_over_the_lowest_site_eV": 1.319, "nearest_neighbours_A": "2 Zr at 2.55", "height_over_the_clean_slab's_outermost_atom_A": 2.15, "most_displaced_atom_of_the_slab": "Zr, by 0.28 Å", "adatom's_Bader_charge_e": -1.18, "adatom's_Hirshfeld_moment_muB": 0.0, "change_in_the_work_function_eV": 1.53, "atoms_around_the_adatom_A": "P 0.00 0.00 0.00; Zr 0.00 1.58 -2.01; Zr 0.00 -1.58 -2.01; N 1.77 0.00 -2.35; N -1.77 0.00 -2.35; N 1.61 3.23 -2.16; N 1.61 -3.23 -2.16; N -1.61 3.23 -2.16; N -1.61 -3.23 -2.16"}}, "clean_surface": {"work_function_eV": {"r²SCAN+rVV10": 2.27, "rev-vdW-DF2": 2.72, "RPBE": 2.16}, "top_layer's_d_band_centre_from_the_Fermi_level_eV": {"r²SCAN+rVV10": {"Zr": 1.39}}}, "free_atom": {"moment_muB": {"r²SCAN+rVV10": 3.0, "rev-vdW-DF2": 3.0, "RPBE": 3.0}}, "notes_on_the_results": {"doubts": ["For the lowest site, saddle of the hop, other site 1 and clean slab, the program warned in r²SCAN+rVV10 that some electron density remains in the middle of the vacuum.", "For the lowest site, saddle of the hop and clean slab, the program warned in rev-vdW-DF2 that some electron density remains in the middle of the vacuum.", "For the lowest site, saddle of the hop and clean slab, the program warned in RPBE that some electron density remains in the middle of the vacuum."]}, "run_times": ["r²SCAN+rVV10 relaxation of a clean slab (72 atoms): 314 s on 16 vCPUs (AMD EPYC).", "search for sites and paths on the learned potential PET-MAD-S v1.6.0 (73 atoms): 88 s on 8 vCPUs (AMD EPYC).", "r²SCAN+rVV10 single points that steer the search in the DFT code, 2 runs (73 atoms): 14 to 18 s each on one H100.", "search for sites and paths on the learned potential PET-MAD-S v1.6.0, corrected to the DFT points so far, 2 runs (73 atoms): 118 to 175 s each on 8 vCPUs (AMD EPYC, Intel Xeon).", "r²SCAN+rVV10 points that settle a minimum, and its search for lower states, in the DFT code, 2 runs (73 atoms): 38 to 54 s each on one H100.", "r²SCAN+rVV10 points that settle a saddle, and its search for lower states, in the DFT code (73 atoms): 117 s on one H100.", "r²SCAN+rVV10 single point of a clean slab, with the search for lower states, in the DFT code (72 atoms): 300 s on 16 vCPUs (AMD EPYC).", "r²SCAN+rVV10 states of a free atom in the DFT code (1 atoms): 63 s on 8 vCPUs (AMD EPYC).", "r²SCAN+rVV10 single points for the adatom's vibrations in the DFT code, 2 runs (73 atoms): 21 to 35 s each on one H100.", "rev-vdW-DF2 relaxation of a clean slab, 2 runs (72 atoms): 18 to 188 s each on 16 vCPUs (AMD EPYC).", "rev-vdW-DF2 single point of a clean slab, with the search for lower states, in the DFT code (72 atoms): 168 s on 16 vCPUs (AMD EPYC).", "rev-vdW-DF2 states of a free atom in the DFT code (1 atoms): 55 s on 8 vCPUs (AMD EPYC 9755).", "rev-vdW-DF2 points that settle a minimum, and its search for lower states, in the DFT code (73 atoms): 35 s on one H100.", "rev-vdW-DF2 points that settle a saddle, and its search for lower states, in the DFT code (73 atoms): 58 s on one H100.", "RPBE relaxation of a clean slab, 2 runs (72 atoms): 15 to 161 s each on 16 vCPUs (AMD EPYC).", "RPBE single point of a clean slab, with the search for lower states, in the DFT code (72 atoms): 232 s on 16 vCPUs (AMD EPYC).", "RPBE states of a free atom in the DFT code (1 atoms): 16 s on 8 vCPUs (AMD EPYC 9755).", "RPBE points that settle a minimum, and its search for lower states, in the DFT code (73 atoms): 29 s on one H100.", "RPBE points that settle a saddle, and its search for lower states, in the DFT code (73 atoms): 34 s on one H100."]}